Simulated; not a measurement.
{"formula": "RhAuSb6", "space_group": "C2/m", "property": "orbital make-up of the electronic states", "method": {"name": "r²SCAN+rVV10, with Löwdin's projections of the states", "program": "our DFT code", "known_error": "In our tests on 61 crystals, our DFT code and VASP agreed within 0.05 eV on a centre and 1 point on a share nine times in ten, but another choice of orbitals often changes a share by 10 to 60% of itself, and typically moves a centre by 0.1 eV, or by 0.3 for an early metal's d and 0.7 for a metal's p."}, "notes": ["Our DFT code projects the states on free atoms' orbitals, made orthogonal by Löwdin's method, and our own script averages over energy, so counts and shares are approximate.", "A shell's centre is the mean energy of the middle 80% of its filled states, over all its element's atoms, and its marks are the means around their 10% and 90% points. Its count includes its share of the bonds, so a formally empty shell has one too.", "Energies are from the Fermi level, and states are counted down to −12 eV, or −17 for Sb 5s and Sb 5p. A shell may have gaps between its marks, so its centre is a mean and needn't be a level. Weight in a distant band can pull a mark far out, and the centre too.", "Densities of states are of both spins, and are converged to about 5%, except beside narrow peaks and in dips. Those at the Fermi level are averaged over about 0.1 eV, so beside a steep edge they take in its tail.", "The rest of the states lies in shells that aren't named, such as most elements' outer s, or in no orbital, as between the atoms. Most metals' empty p shells aren't projected on, so their neighbours' counts and shares take in part of that weight.", "These states are calculated without spin–orbit coupling, which would split Au 5d and Sb 5p."], "values": {"filled_shells": {"Rh 4d": {"electrons_per_atom": 8.4, "centre_eV": -3.28, "lower_mark_eV": -5.2, "upper_mark_eV": -1.8}, "Au 5d": {"electrons_per_atom": 9.5, "centre_eV": -5.68, "lower_mark_eV": -6.8, "upper_mark_eV": -4.2}, "Sb 5s": {"electrons_per_atom": 1.7, "centre_eV": -9.76, "lower_mark_eV": -12.1, "upper_mark_eV": -4.4}, "Sb 5p": {"electrons_per_atom": 3.2, "centre_eV": -3.66, "lower_mark_eV": -7.7, "upper_mark_eV": -1.3}}, "states_at_the_fermi_level_per_eV_per_atom": 0.5, "mean_states_per_eV_per_atom_in_ranges_from_the_fermi_level": {"−1.5 to 0 eV": 0.26, "−0.3 to 0 eV": 0.4, "0 to 0.3 eV": 0.56, "0 to 1.5 eV": 0.48}, "shares_at_the_fermi_level_percent": {"Sb 5p": 59, "Sb 5s": 15, "Rh 4d": 14, "Au 5d": 7, "the rest": 5}, "states_at_the_fermi_level_per_eV_per_atom_of_its_element": {"Rh 4d": 0.57, "Au 5d": 0.27, "Sb 5s": 0.096, "Sb 5p": 0.39}}, "structure": {"cell": {"a": 13.35, "b": 9.442, "c": 9.512, "beta": 134.32}, "sites": [["Rh", "4e", 0.25, 0.25, 0], ["Au", "4f", 0.25, 0.25, 0.5], ["Sb", "4i", 0.1443, 0, 0.2959], ["Sb", "4i", 0.1643, 0, 0.0106], ["Sb", "8j", 0.0093, 0.3474, 0.8554], ["Sb", "8j", 0.1515, 0.155, 0.6619]], "relaxed_in": "r²SCAN+rVV10", "starting_structure": "a calculated one from the Alexandria database"}, "ground_state": {"method": "r²SCAN+rVV10", "program": "our DFT code", "energy_above_hull_meV_per_atom": 80, "magnetic_order": "none"}, "notes_on_the_results": {"notes": ["Within 1.5 eV of the Fermi level the density of states, per eV and atom and averaged over about 0.1 eV, is highest (0.59) at the upper end of that range. Within 1.5 eV of the Fermi level it is lowest (0.042) at −0.90 eV."]}, "run_times": {"this_property": ["Our DFT code, r²SCAN+rVV10 single point with density of states (16 atoms, 6×6×6 k-mesh, 10×10×10 k-mesh for the density of states): 62 s on 16 vCPUs (AMD EPYC)."]}}